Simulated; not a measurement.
{"fragment": "SiF2I", "formula": "SiF2I", "face": "ZrSi₂(021)", "about": "Part of a network of reactions for the thermal atomic layer deposition of ZrSi2 on itself. The slab was cut from the crystal at rev-vdW-DF2's lattice (a = 3.698, b = 14.789, c = 3.674 Å), and is 8.9 Å thick, with its lowest 56% of atoms held and Si outermost. In rev-vdW-DF2 it had the lowest surface energy, by only 2.8%, of 36 endings of 9 low-index faces that aren't polar, each in its smallest cell, at chemical potentials midway between those of the film's equilibria with its two neighbouring solids. In rev-vdW-DF2's tests of this slab with Cl, CO and an adatom, a finer k-mesh than the energies' moved an energy of adsorption by up to 0.02 eV (1.3%), a wider cell (where the site was the same) by 0.03 eV (2.3%), and more held layers by 0.10 eV (7.1%), where the percentages are of those energies' mean size. By rev-vdW-DF2's static energies this ending would take up more Si even at the film's Si-poor limit, so a lone fragment here binds to a face that would probably be partly covered.", "method": "Plane-wave PAW DFT. rev-vdW-DF2 made the structures and vibrations, from starts that learned potentials proposed, and r²SCAN+rVV10, optB88-vdW and RPBE are single points on those structures. optB88-vdW is close kin to rev-vdW-DF2, so their agreement shows little, and RPBE has no dispersion, so it binds large fragments too weakly. A star marks what is adsorbed. Each fragment is alone in its cell on a clean face, where a film that grows is crowded and rough. Energies are electronic, with no zero-point energy unless they say so. The slab is Zr18Si36, with its lowest 30 atoms held, in a cell of 0.92 nm² by 25 Å, with a dipole correction. Its k-mesh is 2×2 shifted for structures and 3×3 for energies, which are extrapolated from a Gaussian smearing of 0.2 eV. Each energy had a search for lower electronic states. rev-vdW-DF2's also tested for a magnet, and the other methods have spin only where it found one. Free molecules and solids were relaxed in rev-vdW-DF2 too, in cells and meshes of their own, and each method has one cutoff for them and the slab. Atoms count as bonded within 1.22 times the sum of their covalent radii plus 0.1 Å, and hollows of different stacking aren't told apart. Wavenumbers are with the slab held still, so by the reduced mass the stretch of a bond to one of its atoms is too low, by up to about half where that atom is much the lighter.", "search": "The learned potential PET-MAD relaxed 112 starts, which were made by docking it at random sites. It then tried 64 changes to the lowest. Another learned potential relaxed 144 more starts. DFT relaxed 5 of the proposed structures.", "known_errors": ["Against 9 binding energies of H, O and small molecules on Ru, Rh and Ir, derived from measurements, the mean absolute error was 0.33 eV (29% of the mean size) in rev-vdW-DF2, 0.49 (43%) in r²SCAN+rVV10, 0.33 (29%) in optB88-vdW and 0.29 (25%) in RPBE. In rev-vdW-DF2, all of them were too strong. RPBE's error is mostly that of NH₃ and two alkanes, which it binds too weakly or not at all. In rev-vdW-DF2, 7 differences between them of over 0.2 eV (0.61 on average) were 25% off, and 100% had the right sign. So rev-vdW-DF2 missed our pass mark (0.2 eV and 25%, with differences under 50% off and 85% right in sign). Trends between faces are barely tested. No measured case had a halogen, a precursor or a large ligand, or was on Mo or a compound.", "A random 75 early fragments were searched again, about three times as hard and from another seed. In rev-vdW-DF2 that found a state over 0.1 eV lower (3% of a mean formation energy) in 6 of them, by at most 0.8 eV. The larger ones among them had had about 50 to 65 starts on PET-MAD, where later ones have 112."], "first_starts_that_became_something_else_on_PET-MAD": {"SiF2* + I*": 14, "SiFI* + F*": 5, "SiF* + F* + I*": 1}, "formation_energy_eV": {"reaction": "2 HF(g) + SiH4(g) + HI(g) → SiF2I* + 3.5 H2(g)", "rev-vdW-DF2": -4.19, "r²SCAN+rVV10": -4.46, "optB88-vdW": -4.33, "RPBE": -3.16, "range": "1.30 eV, 32% of their mean size (0.27 eV without RPBE)", "signs": "agree"}, "in_rev-vdW-DF2": {"bonded": "Si to 1 Si; I to 1 Zr", "bonds_to_the_slab_Å": {"Si2–Si(s)": [2.3], "I4–Zr(s)": [3.32]}, "own_bonds_Å": {"F1–Si2": 1.6, "Si2–F3": 1.6, "Si2–I4": 2.5}, "bader_charge_e": -0.45, "bader_charges_e": {"F1": -0.86, "Si2": 1.76, "F3": -0.86, "I4": -0.49}, "work_function_eV": {"clean": 4.95, "with_it": 5.02}, "d_band_centre_of_the_bonded_atoms_when_clean_eV": 1.3, "largest_move_of_a_slab_atom_Å": 0.25, "wavenumbers_cm-1": "27 34 44 51 125 156 159 186 337 391 813 872", "poses_and_their_eV_above_it_on_the_structures_mesh": [["Si to 1 Si and 1 Zr; F to 1 Zr", -0.01], ["Si to 1 Si; I to 1 Zr", 0.0], ["Si to 1 Si; I to 1 Si and 1 Zr", 0.07]], "structure_Å": "F1 0.00 0.00 2.42; Si2 0.17 1.42 1.70; F3 1.42 2.11 2.42; I4 -1.84 2.77 2.31; Si(s) 0.25 1.37 -0.60; Zr(s) -2.09 2.94 -0.99"}, "run_times": ["a search for a fragment's poses with the learned potential PET-MAD (58 atoms): 470 s on 16 vCPUs (Intel Xeon).", "relaxations with a learned potential, and not DFT (58 atoms): 19 s on one shared H100.", "rev-vdW-DF2 relaxation of a slab, 6 runs (54 to 58 atoms): 18 to 75 s each on 16 vCPUs (AMD EPYC, Intel Xeon).", "rev-vdW-DF2 single point on a slab, with a search for lower electronic states, 4 runs (54 to 58 atoms): 11 to 267 s each on 16 vCPUs (AMD EPYC, Intel Xeon).", "r²SCAN+rVV10 single point on a slab, with a search for lower electronic states, 2 runs (54 to 58 atoms): 65 to 105 s each on 16 vCPUs (AMD EPYC, Intel Xeon).", "optB88-vdW single point on a slab, with a search for lower electronic states, 2 runs (54 to 58 atoms): 50 to 55 s each on 16 vCPUs (Intel Xeon).", "RPBE single point on a slab, with a search for lower electronic states, 2 runs (54 to 58 atoms): 16 s each on 16 vCPUs (AMD EPYC).", "rev-vdW-DF2 force constants of an adsorbate by finite differences in the DFT code (58 atoms): 260 s on 16 vCPUs (Intel Xeon)."]}